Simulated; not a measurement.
{"formula": "CeCu2Zn3", "space_group": "P6/mmm", "property": "relaxed structure and formation energy", "method": {"name": "r²SCAN", "program": "dft", "known_error": "On alloys and other crystals with few anions or none in our tests, it missed measured formation enthalpies by 0.05 eV per atom and volumes by 1.5% on average."}, "notes": ["A learned potential took the relaxation's first steps, and DFT finished it. No distortion of lower symmetry was looked for, except any that an order of spins or orbitals brings, so the crystal may be unstable against one.", "The hull is built from a list of measured and predicted phases of these elements, in the same method. Most of those were relaxed by a learned potential and then loosely by DFT, which in a few left the potential's cell as it was.", "In our tests the cohesive energies of 22 transition metals missed by 0.4 eV per atom on average, and a compound carries its elements' errors in proportion.", "The states at the Fermi level are averaged over about 0.1 eV.", "The formation energy is relative to fcc Ce, fcc Cu and hcp Zn.", "Our list of phases has no other structure of this formula, so none was compared.", "r²SCAN leaves the 4f electron of trivalent Ce at the Fermi level, which can make an insulator a metal. A partly filled 4f shell has several states in r²SCAN, and a calculation can end in one that is up to 0.1 eV per atom above the lowest.", "r²SCAN can give a metal moments that are too large, or that the real one lacks, and can choose the wrong order.", "The moment on Ce is the spin alone, without the orbital moment, which opposes the spin and is usually larger."], "structure": {"cell": {"a": 5.199, "c": 4.198}, "sites": [["Ce", "1a", 0, 0, 0], ["Cu", "2c", "1/3", "2/3", 0], ["Zn", "3g", 0.5, 0, 0.5]], "relaxed_in": "r²SCAN", "before_relaxation": {"source": "a measured one from the Crystallography Open Database", "space_group": "P6/mmm", "cell": {"a": 5.226, "c": 4.172}, "sites": [["Ce", "1a", 0, 0, 0], ["Cu", "2c", "1/3", "2/3", 0], ["Zn", "3g", 0.5, 0, 0.5]]}}, "values": {"formation_energy_eV_per_atom": -0.294, "energy_above_hull_meV_per_atom": 0, "cohesive_energy_eV_per_atom": 2.99, "band_gap_eV": 0.0, "states_at_fermi_level_per_eV_per_atom": 0.65, "unenhanced_sommerfeld_coefficient_mJ_per_K2_per_mol_of_atoms": 1.54, "density_g_per_cm3": 7.83, "volume_Å3_per_atom": 16.38, "magnetic_order": "antiferromagnetic", "kind_of_order_is_decided_in_this_method": true, "net_moment_μB_per_formula_unit": 0.0, "dimensions_of_bonding": 3, "is_polar": false, "nearest_neighbours_Å": {"Cu–Zn": 2.58, "Ce–Cu": 3.0}, "neighbours": {"Ce": "6 Cu at 3.00 Å and 12 Zn at 3.34 Å", "Cu": "6 Zn at 2.58 Å, 3 Ce at 3.00 Å and 3 Cu at 3.00 Å", "Zn": "4 Cu at 2.58 Å, 4 Zn at 2.60 Å and 4 Ce at 3.34 Å [icosahedron]"}, "lowest_mixture_of_other_formulas": [{"formula": "CeCu4Zn2", "space_group": "I4/mmm", "share_of_atoms": 0.583, "formation_energy_eV_per_atom": -0.204, "structure_is_by_analogy": true}, {"formula": "CeZn4", "space_group": "Cmcm", "share_of_atoms": 0.417, "formation_energy_eV_per_atom": -0.331, "structure_is_by_analogy": true}], "energy_above_that_mixture_meV_per_atom": -38}, "measured": ["Measured at an unlisted temperature: a = 5.226 Å and c = 4.172 Å (Journal of Alloys and Compounds 373, 137, 2004; COD 1533993). The relaxed volume is 0.4% smaller.", "Measured: volume 16.45 Å³/atom (diffraction)."], "notes_on_the_results": {"notes": ["The relaxed crystal is itself among the listed phases, one from the Materials Project, and the Materials Project or the COD lists a sample in its space group."]}, "run_times": {"relaxation_and_ground_state": ["r²SCAN single point, 6 runs: from 18 s (6 atoms, 640 k-points, light settings) to 69 s (6 atoms, 1,200 k-points, spin-polarised) on 4 vCPUs (AMD EPYC), summing to 3.2 min.", "r²SCAN single point, 5 runs (12 atoms, spin-polarised): from 26 s (320 k-points, light settings) to 3.4 min (448 k-points) on 16 vCPUs, summing to 7.4 min.", "r²SCAN relaxation (6 atoms, 441 k-points, spin-polarised, 4 steps): 62 s on 4 vCPUs (AMD EPYC).", "r²SCAN relaxation, 3 runs (12 atoms, spin-polarised, 5 steps): from 43 s (180 k-points) to 3.2 min (448 k-points) on 16 vCPUs (AMD EPYC), summing to 6.5 min.", "r²SCAN single point with band energies, 3 runs (12 atoms, 448 k-points, bands at 210 k-points, spin-polarised): 49 s to 3.3 min each on 16 vCPUs (AMD EPYC), summing to 5.7 min.", "Together these used 5.5 vCPU-hours."]}}